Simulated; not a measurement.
{"formula": "PaNp2O6", "space_group": "Immm", "property": "orbital make-up of the electronic states", "method": {"name": "r²SCAN+U (U = 1 eV on Np), with Löwdin's projections of the states", "program": "dft", "known_error": "We haven't tested it with a U on an f shell, and without a U another choice of orbitals often changes a share by 10 to 60% of itself, and typically moves a centre by 0.1 eV, or by 0.3 for an early metal's d and 0.7 for a metal's p."}, "notes": ["The DFT code projects the states on free atoms' orbitals, made orthogonal by Löwdin's method, and our own script averages over energy, so counts and shares are approximate.", "A shell's centre is the mean energy of the middle 80% of its filled states, over all its element's atoms, and its marks are the means around their 10% and 90% points. Its count includes its share of the bonds, so a formally empty shell has one too.", "What a shell has below the lowest energy that is counted, as in the 2s bands of N, O and F, is left out, so its count can be short.", "Energies are from the Fermi level, and states are counted down to −12 eV. A shell may have gaps between its marks, so its centre is a mean and needn't be a level. Weight in a distant band can pull a mark far out, and the centre too.", "The U lowers the filled states of the shell that it acts on and raises the empty ones, so these figures depend on its size.", "In reality the 5f states of Pa and Np are much changed by spin–orbit coupling and by correlation, which are left out, so their figures are only a rough guide.", "Densities of states are of both spins, and are converged to about 5%, except beside narrow peaks and in dips. Those at the Fermi level are averaged over about 0.1 eV, so beside a steep edge they take in its tail.", "The rest of the states lies in shells that aren't named, such as most elements' outer s, or in no orbital, as between the atoms. Most metals' empty p shells aren't projected on, so their neighbours' counts and shares take in part of that weight.", "The d shells of Pa and Np are wide enough to take in part of the neighbours' states, so their weight in the filled states and at the Fermi level can be too high.", "The remaining notes are on the crystal's structure and ground state.", "Few compounds of Pa have been made, so a missing competing phase is likelier than usual.", "The ground state's moments on neptunium are the spins alone, without the orbital moments that spin–orbit coupling brings. The real moments on neptunium, and their order, may be quite different, or they may vanish.", "r²SCAN+U can choose the wrong magnetic order, or give one to a crystal that really has none."], "caution": "The crystal's structure or ground state is in some doubt; see the notes after the results.", "values": {"filled_shells": {"Pa 6d": {"electrons_per_atom": 1.5, "centre_eV": -6.09, "lower_mark_eV": -6.9, "upper_mark_eV": -4.5}, "Pa 5f": {"electrons_per_atom": 1.5, "centre_eV": -4.45, "lower_mark_eV": -5.9, "upper_mark_eV": -2.3}, "Np 6d": {"electrons_per_atom": 1.3, "centre_eV": -5.62, "lower_mark_eV": -6.8, "upper_mark_eV": -4.1}, "Np 5f": {"electrons_per_atom": 3.9, "centre_eV": -1.51, "lower_mark_eV": -4.3, "upper_mark_eV": -0.6}, "O 2p": {"electrons_per_atom": 4.7, "centre_eV": -4.85, "lower_mark_eV": -6.5, "upper_mark_eV": -3.5}}, "states_at_the_fermi_level_per_eV_per_atom": 0.27, "mean_states_per_eV_per_atom_in_ranges_from_the_fermi_level": {"−1.5 to 0 eV": 0.51, "−0.3 to 0 eV": 0.34, "0 to 0.3 eV": 0.33, "0 to 1.5 eV": 0.94}, "shares_at_the_fermi_level_percent": {"Np 5f": 85, "O 2p": 6, "Pa 5f": 5, "Np 6d": 2, "Pa 6d": 1, "the rest": 1}, "states_at_the_fermi_level_per_eV_per_atom_of_its_element": {"Pa 6d": 0.016, "Pa 5f": 0.13, "Np 6d": 0.021, "Np 5f": 1.04, "O 2p": 0.026}}, "structure": {"cell": {"a": 3.848, "b": 5.475, "c": 11.605}, "sites": [["Pa", "2a", 0, 0, 0], ["Np", "4i", 0, 0, 0.3335], ["O", "4h", 0, 0.2635, 0.5], ["O", "8l", 0, 0.2443, 0.1602]], "relaxed_in": "r²SCAN+U (U = 1 eV on Np)", "starting_structure": "a calculated one from the Alexandria database"}, "ground_state": {"method": "r²SCAN+U", "program": "dft", "energy_above_hull_meV_per_atom": 6, "magnetic_order": "antiferromagnetic", "kind_of_order_is_decided_in_this_method": false}, "notes_on_the_results": {"notes": ["Within 1.5 eV of the Fermi level the density of states, per eV and atom and averaged over about 0.1 eV, is highest (3.19) at +1.20 eV. It stays above half of that from +1.02 to +1.33 eV. Unaveraged, it is under 0.002, as in a gap or a very light band, from about −0.98 to −0.33 eV.", "The remaining notes are on the crystal's structure and ground state.", "The magnetic order is undecided, since the lowest states are too close to rank with confidence.", "An order of the f orbitals shifts atoms by up to 0.01 Å, which is averaged out in the structure that is given.", "The electrons with a U may settle in several states, and this is the lowest that a search found in this cell.", "r²SCAN puts the filled 5f levels of protactinium too high and the empty ones too low, which can close a gap. Such salts are usually insulators, so the real crystal may well have a gap."]}, "run_times": {"this_property": ["r²SCAN+U single point with density of states (18 atoms, 189 k-points, 1,224-point k-mesh for the density of states, spin-polarised): 68 s on 16 vCPUs (AMD EPYC)."]}}